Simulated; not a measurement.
{"formula": "SrLaFe2O6", "space_group": "P2_1/m", "property": "altermagnetism and spin splitting", "method": {"name": "r²SCAN+U (U = 2.5 eV on Fe)", "program": "dft", "known_error": "Its classing of a given order agreed with a second analysis for all 137 antiferromagnets in our tests, so it is as sure as the calculated order and structure."}, "notes": ["These values belong to the calculated collinear order, which may well not be the real one, and another order would have others.", "The remaining notes are on the crystal's structure and ground state.", "r²SCAN+U can choose the wrong magnetic order, or give one to a crystal that really has none."], "caution": "The crystal's structure or ground state is in some doubt; see the notes after the results.", "values": {"is_altermagnet": false, "largest_spin_moment_within_a_sphere_μB": 3.74, "best_other_order_less_best_altermagnet_meV_per_magnetic_atom": -20}, "structure": {"cell": {"a": 5.499, "b": 7.753, "c": 5.534, "beta": 89.66}, "sites": [["Sr", "2e", 0.0048, 0.25, 0.5052], ["La", "2e", 0.507, 0.25, 0.0023], ["Fe", "2a", 0, 0, 0], ["Fe", "2d", 0.5, 0, 0.5], ["O", "2e", 0.5142, 0.25, 0.4484], ["O", "2e", 0.9798, 0.25, 0.0447], ["O", "4f", 0.2496, 0.517, 0.2502], ["O", "4f", 0.2636, 0.0324, 0.7636]], "relaxed_in": "r²SCAN+U (U = 2.5 eV on Fe)", "starting_structure": "a guess, made by putting other elements into another crystal's structure, and relaxing or resizing it with learned potentials"}, "ground_state": {"method": "r²SCAN+U", "program": "dft", "energy_above_hull_meV_per_atom": 7, "magnetic_order": "antiferromagnetic", "kind_of_order_is_decided_in_this_method": false}, "notes_on_the_results": {"notes": ["In the calculated order, spins are opposed in half of the Fe1–Fe1 pairs at 3.88 Å and in half of the Fe2–Fe2 pairs at 3.88 Å. An element's sites are numbered as they come in the structure. The real crystal's pattern can be another.", "It isn't an altermagnet, since a translation takes one spin's atoms to the other's, which makes the two spins' bands the same at every k-point. Of the orders that were searched, the best altermagnet lies 20 meV per Fe higher. That compares the best order of each sort on the structure and k-points of the search's rougher runs, and so leaves out what each gains by relaxing.", "The remaining notes are on the crystal's structure and ground state.", "The magnetic order is undecided, since the lowest states are too close to rank with confidence.", "In its magnetic order, a distortion shifts atoms by up to 0.01 Å, which is averaged out in the structure that is given.", "The crystal comes out as a metal with its U, which suits insulators: a U favours moments, and an order of charges or orbitals that would open a gap can be missed."]}}